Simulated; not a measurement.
{"formula": "Sr4Al6O12S", "space_group": "I-43m", "property": "effective masses", "method": {"name": "r²SCAN without spin–orbit coupling or phonons, as the bare bands' conductivity masses, averaged over each edge's carriers at 300 K", "program": "The DFT code and BoltzTraP2 26.3.1"}, "notes": ["The distance to the next band is the least at one k-point, among the states within 0.1 eV of the edge.", "A density-of-states mass gives the effective density of states at 300 K, and can lie under the conductivity mass where a band isn't parabolic.", "Values are capped at 50 mₑ. A heavier mass is only rough, and the interpolation's noise can make it far too light.", "The remaining notes are on the crystal's structure and ground state.", "The gap in r²SCAN is typically 20 to 30% too narrow, by our tests."], "caution": "Some of these results are doubtful; see the notes after them.", "values": {"electron_mass_mₑ": 0.44, "electron_density_of_states_mass_mₑ": 0.44, "effective_density_of_conduction_states_at_300_K_per_cm3": 7.2e+18, "conduction_bottom_at": "Γ", "distance_to_the_next_conduction_band_eV": 1.82, "hole_mass_mₑ": "over 50", "hole_density_of_states_mass_mₑ": 43, "effective_density_of_valence_states_at_300_K_per_cm3": 7.1e+21, "valence_top_at": "N", "distance_to_the_next_valence_band_eV": 0.0}, "structure": {"cell": {"a": 9.273}, "sites": [["Sr", "8c", 0.1848, 0.1848, 0.1848], ["Al", "12d", 0.25, 0.5, 0], ["O", "24g", 0.1522, 0.1522, 0.4474], ["S", "2a", 0, 0, 0]], "relaxed_in": "r²SCAN", "starting_structure": "a calculated one from the Materials Project"}, "ground_state": {"method": "r²SCAN", "program": "dft", "energy_above_hull_meV_per_atom": 9, "magnetic_order": "none"}, "notes_on_the_results": {"notes": ["The valence band comes within 0.02 eV of its top at Γ too.", "Holes, whose edge lies at N: 88 mₑ in all directions. Their band comes within 0.02 eV of that edge at Γ, where the gap counts as direct. Their density-of-states mass, with all bands and valleys, is 43.3 mₑ. At the edge's own wavevector, the next band lies 0.02 eV lower. Among the states within 0.1 eV of the edge, that vertical distance falls to zero."], "on_the_method": {"known_error": "We have no test on bands as narrow as its holes', whose masses depend strongly on the functional, and whose real carriers often hop as small polarons, while in our tests the electrons' masses of 12 semiconductors were 8% off HSE06's."}}, "run_times": {"this_property": ["r²SCAN single point with band energies, 3 runs (23 atoms, 3×3×3 k-mesh): from 8 s (bands at 10 k-points) to 19 s (bands at 11 k-points) on 4 vCPUs, summing to 46 s.", "r²SCAN single point with band energies, 3 runs (23 atoms, 3×3×3 k-mesh): from 13 s (bands at 35 k-points) to 1.7 min (bands at 320 k-points) on 16 vCPUs (AMD EPYC), summing to 2.9 min.", "BoltzTraP2, band interpolation and Boltzmann transport (23 atoms, 4 bands, 54 irreducible k-points): 3 s on 4 vCPUs (Intel Xeon).", "Together these used 49 vCPU-minutes."]}}